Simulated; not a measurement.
{"formula": "Pd8Bi2As", "space_group": "C2/m", "property": "Bader charges", "method": {"name": "r²SCAN, with Bader's analysis of the density", "program": "our DFT code", "known_error": "In our tests on over 100 crystals, our DFT code's and VASP's mean charges of an element differed by 0.01 e in the median, and by about 0.3 e at most, in perchlorates, where our DFT code's match a calculation with all the electrons."}, "notes": ["Sites are numbered by element in the order of the structure's list, and are given only where an element's atoms differ by 0.05 e or more.", "A Bader charge is not an oxidation state: in a salt it's usually smaller, and in an alloy it also counts how the atoms share the space.", "Our own script averages the atoms' charges, and gives any maximum of the density on a bond between two like atoms of a non-metal or metalloid to those atoms.", "Electrons between the atoms, as in an electride, count as an atom's unless the density has a maximum there.", "The values leave out spin–orbit coupling."], "values": {"mean_charges_e": {"Pd": -0.17, "Bi": 0.58, "As": 0.23}, "charges_of_unlike_sites_e": {"Pd1": -0.13, "Pd2": -0.23, "Pd3": -0.23, "Pd4": -0.1}, "mean_basin_volumes_Å3": {"Pd": 16.7, "Bi": 20.1, "As": 14.1}}, "structure": {"cell": {"a": 14.985, "b": 4.458, "c": 5.763, "beta": 102.04}, "sites": [["Pd", "4i", 0.0842, 0, 0.4148], ["Pd", "4i", 0.1515, 0, 0.9127], ["Pd", "4i", 0.332, 0, 0.797], ["Pd", "4i", 0.4786, 0, 0.2328], ["Bi", "4i", 0.3017, 0, 0.3192], ["As", "2a", 0, 0, 0]], "relaxed_in": "r²SCAN", "starting_structure": "a calculated one from the Alexandria database"}, "ground_state": {"method": "r²SCAN", "program": "our DFT code", "energy_above_hull_meV_per_atom": 37, "magnetic_order": "none"}, "notes_on_the_results": {"notes": ["The remaining notes are on the crystal's structure and ground state.", "Another structure of this formula, one built by analogy with a form of Pt₈In₂As, in space group P4/mmm, lies 31 meV per atom below the crystal."]}, "run_times": {"this_property": ["Our DFT code, r²SCAN single point with Bader charges (11 atoms, 540 k-points): 22 s on 16 vCPUs (Intel Xeon)."]}}